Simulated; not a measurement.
{"material": "amorphous Al₃₈Sn₃₅In₂₇ oxide", "nominal_atomic_percent": {"Al": 14.21, "In": 10.09, "O": 62.62, "Sn": 13.08}, "how_its_cells_were_made": "The learned potential PET-MAD-S 1.6 cooled 6 melts of about 99 atoms (starting temperature 3600 to 3900 K) at 79 to 86 K/ps, with its pressure corrected to DFT's, to 45% of their starting temperature, and then to 300 K in a few ps. VASP, in r²SCAN+rVV10 without spin, then relaxed each glass's atoms and volume at 0 K. Springs kept the hot anions from pairing. So fast a quench leaves more disorder than a real glass has, and the composition may really crystallise or unmix.", "cell": "Number 3 of 6. One cell's values scatter about the glass's.", "atoms_in_the_cell": {"Al": 14, "In": 10, "O": 62, "Sn": 13}, "structure": {"method": "A learned potential's quench, last relaxed in r²SCAN+rVV10 by our DFT code.", "cubic_cell_side_angstrom": 10.675, "positions_angstrom": {"Al": [[8.89, 4.47, 6.86], [4.11, 10.5, 8.36], [9.7, 2.05, 7.57], [3.45, 1.43, 1.95], [2.28, 6.48, 1.86], [0.77, 1.83, 2.56], [6.01, 5.37, 8.92], [2.56, 3.84, 1.37], [0.54, 10.24, 4.75], [5.01, 2.55, 10.12], [7.6, 2.46, 9.41], [1.55, 5.24, 9.49], [2.87, 8.18, 4.93], [0.65, 6.26, 5.95]], "In": [[4.36, 7.93, 10.06], [3.15, 3.98, 4.38], [5.54, 3.12, 6.58], [6.37, 8.55, 3.78], [9.85, 4.3, 1.2], [5.88, 8.1, 6.9], [6.75, 5.13, 4.03], [3.87, 0.48, 5.25], [8.97, 8.41, 6.0], [1.27, 9.14, 7.87]], "O": [[4.14, 7.32, 5.86], [6.23, 3.71, 9.57], [2.96, 7.87, 0.92], [8.87, 1.28, 6.21], [10.53, 9.79, 6.29], [8.38, 1.42, 3.49], [0.49, 6.32, 1.83], [2.03, 0.33, 2.21], [8.66, 3.35, 8.18], [6.06, 1.51, 5.27], [10.38, 3.38, 3.02], [8.17, 10.15, 0.41], [2.28, 7.7, 3.31], [4.4, 9.2, 3.92], [6.68, 10.61, 2.48], [10.36, 3.3, 6.32], [2.26, 4.07, 8.41], [8.07, 4.09, 5.32], [3.99, 1.61, 8.94], [8.21, 8.36, 2.46], [6.54, 1.78, 7.86], [9.95, 8.13, 8.19], [7.61, 5.71, 8.03], [3.06, 9.16, 8.88], [2.08, 6.63, 8.56], [4.21, 10.66, 1.13], [2.08, 5.21, 5.74], [10.29, 9.32, 3.47], [2.61, 0.31, 7.23], [8.83, 0.96, 8.92], [6.08, 6.67, 2.9], [4.43, 1.45, 3.4], [3.03, 5.09, 2.64], [0.54, 1.88, 8.51], [5.75, 8.47, 1.05], [6.68, 3.59, 2.63], [8.39, 7.6, 10.27], [5.02, 6.95, 8.34], [0.15, 10.12, 9.76], [10.49, 5.25, 9.96], [2.35, 5.26, 0.35], [5.08, 4.41, 5.02], [5.11, 10.14, 6.76], [3.87, 2.76, 0.79], [0.99, 2.79, 0.77], [5.46, 9.76, 9.35], [10.03, 6.81, 4.81], [5.83, 6.12, 10.53], [7.61, 9.79, 4.99], [8.94, 2.79, 0.05], [10.24, 0.8, 1.61], [10.09, 5.76, 7.14], [6.38, 1.56, 10.64], [4.79, 4.64, 7.75], [7.17, 7.25, 5.49], [1.6, 7.73, 6.18], [0.38, 1.24, 4.26], [2.34, 2.71, 2.83], [8.58, 5.81, 2.02], [7.68, 9.33, 7.66], [3.4, 2.5, 6.02], [2.26, 9.89, 4.79]], "Sn": [[9.89, 7.29, 2.9], [8.93, 9.54, 9.33], [10.43, 1.42, 10.37], [6.11, 10.35, 0.48], [6.4, 1.81, 3.3], [9.27, 6.39, 8.93], [3.38, 5.97, 7.2], [3.13, 9.32, 2.29], [2.39, 2.24, 7.79], [8.78, 10.39, 2.43], [7.07, 6.94, 1.14], [7.13, 0.36, 6.57], [9.52, 2.58, 4.67]]}}, "density": {"method": "The volume that VASP's r²SCAN+rVV10 gave after the learned potential's quench.", "known_error": "It was 4% from the measured density (root mean square) in 45 oxide glasses and dense films.", "g_per_cm3": 5.54}, "thermal_conductivity": {"method": "Calculated by the harmonic theory of Allen and Feldman, in r²SCAN+rVV10 without spin, by our plane-wave PAW DFT code. That relaxed the cell's atoms again at its volume, to 0.003 eV/Å, and found its force constants by perturbation theory, at 500 eV and Γ. They were interpolated to 4×4×4 wavevectors, with the long-ranged forces of the Born charges. A mode's diffusivity sums its couplings to the others by the heat flux, and we gave that sum's delta function a Gaussian's standard deviation of 1.3 meV, which is four spacings of the lower half of the modes. The modes have Bose–Einstein statistics, and the structure is frozen at every temperature. Anharmonicity, the long free paths of sound waves, any electrons' heat and a film's interfaces are left out.", "known_error": "It usually reads low, and it failed its check on films. For about 55 bulk oxide glasses at room temperature, it gave a median 0.8 of the measured value, and 0.65 to 1.1 for eight in ten. About a quarter of those were measured as diffusivities, which we multiplied by our own heat capacities. For 19 oxide and nitride films the median was 0.8 too, but that range was 0.5 to 1.6, and it predicted the changes between one laboratory's films no better than assuming none. In–Zn and In–Ga–Zn oxides read 0.45 to 0.75, and no oxide of Hf or Zr could be checked. Other temperatures are nearly unchecked, and the cold values can be much lower still, as Si₃N₄'s was at 100 K.", "at_300_k_w_per_m_k": 0.828, "along_x_y_and_z_at_300_k_w_per_m_k": [0.772, 0.877, 0.836], "by_temperature_w_per_m_k": {"100 K": 0.4, "150 K": 0.561, "200 K": 0.68, "250 K": 0.766, "300 K": 0.828, "400 K": 0.907, "500 K": 0.951, "600 K": 0.978}}, "dielectric_response": {"method": "Perturbation theory in r²SCAN+rVV10 by our DFT code, on a shifted 2×2×2 mesh, with the ions' part from the harmonic modes at Γ. One soft mode can dominate that part in a cell.", "known_error": "These weren't themselves checked against measurements. In 356 oxide cells both constants were a median 2% above those of a method in VASP, whose static constant erred by about 25% against measured oxides. That one was 1.6 to 1.8 times too high for five of nine films with much La or Zr, and only 0.4 to 0.6 of the four highest measured constants, those of Nb₂O₅, SrTa₂O₆, LaLuO₃ and a bismuth borate.", "electronic_dielectric_constant": 3.74, "static_dielectric_constant": 13.1, "mean_born_charges_e": {"Al": 2.89, "In": 3.27, "O": -2.0, "Sn": 3.89}}, "run_times": ["r²SCAN+rVV10 relaxation, perturbation theory with a field and Allen–Feldman sums in our DFT code (99 atoms): 603 s on 16 vCPUs (AMD EPYC)."]}